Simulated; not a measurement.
{"formula": "CsBr3", "space_group": "Pnma", "property": "orbital make-up of the electronic states", "method": {"name": "r²SCAN+rVV10, with Löwdin's projections of the states", "program": "our DFT code", "known_error": "In our tests on 61 crystals, our DFT code and VASP agreed within 0.05 eV on a centre and 1 point on a share nine times in ten, but another choice of orbitals often changes a share by 10 to 60% of itself, and typically moves a centre by 0.1 eV, or by 0.3 for an early metal's d and 0.7 for a metal's p."}, "notes": ["Our DFT code projects the states on free atoms' orbitals, made orthogonal by Löwdin's method, and our own script averages over energy, so counts and shares are approximate.", "A shell's centre is the mean energy of the middle 80% of its filled states, over all its element's atoms, and its marks are the means around their 10% and 90% points. Its count includes its share of the bonds, so a formally empty shell has one too.", "Energies are from the valence-band top, and states are counted down to −17 eV. A shell may have gaps between its marks, so its centre is a mean and needn't be a level. Weight in a distant band can pull a mark far out, and the centre too.", "The shares of the highest filled and the lowest empty state are means over any states that are degenerate with them. Those within 0.3 eV can differ, since a flatter band nearby can outweigh that state.", "The rest of the states lies in shells that aren't named, such as most elements' outer s, or in no orbital, as between the atoms. Most metals' empty p shells aren't projected on, so their neighbours' counts and shares take in part of that weight.", "The empty d shell of Cs isn't projected on, so the other atoms' shares take in part of that weight.", "These states are calculated without spin–orbit coupling, which would split Br 4p and Cs 5p.", "The remaining notes are on the crystal's structure and ground state.", "The gap of a halide in r²SCAN+rVV10 is typically 25 to 35% too narrow, by our tests."], "structure": {"cell": {"a": 9.818, "b": 6.451, "c": 9.57}, "sites": [["Cs", "4c", 0.1837, 0.25, 0.0406], ["Br", "4c", 0.1206, 0.25, 0.5604], ["Br", "4c", 0.3237, 0.25, 0.3778], ["Br", "4c", 0.4361, 0.25, 0.7593]], "relaxed_in": "r²SCAN+rVV10", "starting_structure": "a calculated one from the Materials Project"}, "values": {"filled_shells": {"Cs 5p": {"electrons_per_atom": 6.0, "centre_eV": -6.58, "lower_mark_eV": -6.7, "upper_mark_eV": -6.3}, "Br 4p": {"electrons_per_atom": 5.3, "centre_eV": -1.5, "lower_mark_eV": -4.0, "upper_mark_eV": -0.3}}, "shares_within_0.3_eV_of_the_valence_band_top_percent": {"Br 4p": 99, "the rest": 1}, "shares_within_0.3_eV_of_the_conduction_band_bottom_percent": {"Br 4p": 94, "the rest": 6}, "shares_of_the_highest_filled_state_percent": {"Br 4p": 99, "the rest": 1}, "shares_of_the_lowest_empty_state_percent": {"Br 4p": 91, "the rest": 9}}, "ground_state": {"method": "r²SCAN+rVV10", "program": "our DFT code", "energy_above_hull_meV_per_atom": 0, "magnetic_order": "none"}, "notes_on_the_results": {"notes": ["The highest energy at which Cs 5p holds most of the states is −6.46 eV, and the next band begins 1.95 eV above that."]}, "run_times": {"this_property": ["Our DFT code, r²SCAN+rVV10 single point with density of states (16 atoms, 36 k-points, 324-point k-mesh for the density of states): 38 s on 16 vCPUs (AMD EPYC)."]}}